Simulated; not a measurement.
{"formula": "Cs2Ce2SeS3", "space_group": "P3m1", "property": "electric field gradients and quadrupole couplings", "method": {"name": "r²SCAN+rVV10", "program": "dft", "known_error": "In our tests on 74 crystals, none a known magnet or with a U, 83 quadrupole couplings lay typically 10% from the measured ones, but small ones can be far off, and in four salts with nearly degenerate d orbitals Fe's Mössbauer splittings were mostly 1.6 to 3 times too large."}, "notes": ["The gradients are for atoms at rest. Vzz is the tensor's principal value of largest size. A coupling is the size of eQVzz/h, for the isotope's tabulated quadrupole moment Q (Stone, IAEA, INDC(NDS)-0833, 2021). A site's number counts its element's sites in the structure's order.", "Spin–orbit coupling is left out, which can move the gradients at and beside Ce. In our tests it moved some heavy elements' by next to nothing, and Bi's in Bi₂Se₃ by over half.", "The gradients are those of the magnetic state, whose order, uneven filling of the orbitals or slight distortion can give a site a gradient or an asymmetry that the structure's symmetry forbids. Where it makes a site's atoms differ, the largest is given. An NQR line leaves out the hyperfine field of that order, which would split it.", "The remaining notes are on the crystal's structure and ground state.", "r²SCAN leaves the 4f electron of trivalent Ce at the Fermi level, which can make an insulator a metal. A partly filled 4f shell has several states in r²SCAN, and a calculation can end in one that is up to 0.1 eV per atom above the lowest.", "Beside the open 4f shell of trivalent Ce, Eu or Yb, the gap in r²SCAN+rVV10 usually opens at the 4f levels, and was 4 to 8 times too narrow in our tests on five oxides.", "r²SCAN+rVV10 can choose the wrong magnetic order, or give one to a crystal that really has none."], "values": {"sites": {"Cs1": {"Vzz_1e21_V_per_m2": -14.3, "asymmetry": 0.0, "isotope": "133Cs", "quadrupole_coupling_size_MHz": 1.19, "highest_NQR_line_MHz": 0.255}, "Cs2": {"Vzz_1e21_V_per_m2": -14.5, "asymmetry": 0.0, "isotope": "133Cs", "quadrupole_coupling_size_MHz": 1.2, "highest_NQR_line_MHz": 0.257}, "Ce1": {"Vzz_1e21_V_per_m2": null}, "Ce2": {"Vzz_1e21_V_per_m2": null}, "Se": {"Vzz_1e21_V_per_m2": 1.17, "asymmetry": 0.0}, "S1": {"Vzz_1e21_V_per_m2": 0.137, "asymmetry": 0.0, "Vzz_axis": "along c", "isotope": "33S", "quadrupole_coupling_size_MHz": 0.23, "highest_NQR_line_MHz": 0.115}, "S2": {"Vzz_1e21_V_per_m2": 0.116, "asymmetry": 0.0, "Vzz_axis": "along c", "isotope": "33S", "quadrupole_coupling_size_MHz": 0.194, "highest_NQR_line_MHz": 0.097}, "S3": {"Vzz_1e21_V_per_m2": 0.22, "asymmetry": 0.0, "Vzz_axis": "along c", "isotope": "33S", "quadrupole_coupling_size_MHz": 0.364, "highest_NQR_line_MHz": 0.182}}}, "structure": {"cell": {"a": 4.289, "c": 16.176}, "sites": [["Cs", "1a", 0, 0, 0], ["Cs", "1b", "1/3", "2/3", 0.4924], ["Ce", "1c", "2/3", "1/3", 0.246], ["Ce", "1c", "2/3", "1/3", 0.7538], ["Se", "1a", 0, 0, 0.6514], ["S", "1a", 0, 0, 0.3379], ["S", "1b", "1/3", "2/3", 0.1536], ["S", "1b", "1/3", "2/3", 0.8452]], "relaxed_in": "r²SCAN+rVV10", "starting_structure": "a calculated one from the Open Quantum Materials Database"}, "ground_state": {"method": "r²SCAN+rVV10", "program": "dft", "energy_above_hull_meV_per_atom": 2, "magnetic_order": "ferrimagnetic"}, "notes_on_the_results": {"notes": ["In 10²¹ V/m², Vzz comes out as +5.96 (asymmetry 0.00) at Ce1 and +4.03 (asymmetry 0.00) at Ce2. That isn't given as a value, since the f shell may be partly filled, and this calculation can't be relied on for which of its orbitals are filled.", "By Löwdin's projections, S1's p orbital along the axis of Vzz holds 1.58 electrons, and the two across it 1.59 each on average; S2's p orbital along the axis of Vzz holds 1.58 electrons, and the two across it 1.59 each on average; S3's p orbital along the axis of Vzz holds 1.58 electrons, and the two across it 1.59 each on average. These counts move charge from anions to cations, so they compare only between sites with like neighbours, and to about 0.03 electron. In our tests an imbalance of under 0.2 electron followed the gradient poorly.", "The remaining notes are on the crystal's structure and ground state.", "Its opposed Ce moments are equal, as in an antiferromagnet, and it counts as ferrimagnetic only because no symmetry relates their sites."]}, "run_times": {"this_property": ["r²SCAN+rVV10 single point with electric field gradients, 2 runs (8 atoms, 288 k-points, spin-polarised): 70 s to 1.9 min each on 16 vCPUs.", "r²SCAN+rVV10 single point (8 atoms, 288 k-points, spin-polarised): 2.6 min on 16 vCPUs (Intel Xeon).", "Together these used 91 vCPU-minutes."]}}